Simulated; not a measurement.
{"formula": "Cr12BP3", "space_group": "P1", "property": "Bader charges", "method": {"name": "r²SCAN, with Bader's analysis of the density", "program": "our DFT code", "known_error": "In our tests on over 100 crystals, our DFT code's and VASP's mean charges of an element differed by 0.01 e in the median, and by about 0.3 e at most, in perchlorates, where our DFT code's match a calculation with all the electrons."}, "notes": ["Sites are numbered by element in the order of the structure's list, and are given only where an element's atoms differ by 0.05 e or more.", "A Bader charge is not an oxidation state: in a salt it's usually smaller, and in an alloy it also counts how the atoms share the space.", "Our own script averages the atoms' charges, and gives any maximum of the density on a bond between two like atoms of a non-metal or metalloid to those atoms.", "Electrons between the atoms, as in an electride, count as an atom's unless the density has a maximum there.", "The remaining notes are on the crystal's structure and ground state.", "r²SCAN puts the magnetic metals Cr, Fe and Co too low in energy beside many of their compounds, so one that has been made can seem unstable, most of all where that element is among its competing phases.", "r²SCAN can give a metal moments that are too large, or that the real one lacks, and can choose the wrong order.", "r²SCAN's large moments on Cr made several metals' volumes over 5% too large in our tests."], "caution": "The crystal's structure or ground state is in some doubt; see the notes after the results.", "structure": {"cell": {"a": 4.518, "b": 6.967, "c": 6.976, "alpha": 84.51, "beta": 71.2, "gamma": 71.64}, "sites": [["Cr", "1a", 0, 0, 0], ["Cr", "1a", 0.0138, 0.2185, 0.289], ["Cr", "1a", 0.0811, 0.1945, 0.6737], ["Cr", "1a", 0.1334, 0.5658, 0.7357], ["Cr", "1a", 0.1782, 0.7931, 0.3914], ["Cr", "1a", 0.3853, 0.4241, 0.318], ["Cr", "1a", 0.4065, 0.2714, 0.9553], ["Cr", "1a", 0.4601, 0.6559, 0.9537], ["Cr", "1a", 0.5678, -0.0104, 0.4071], ["Cr", "1a", 0.6814, 0.9281, 0.733], ["Cr", "1a", 0.7147, 0.5939, 0.5377], ["Cr", "1a", 0.8862, 0.6322, 0.1628], ["B", "1a", 0.2508, 0.8509, 0.6838], ["P", "1a", 0.4858, 0.9437, 0.097], ["P", "1a", 0.5855, 0.2677, 0.5976], ["P", "1a", 0.84, 0.3604, -0.002]], "relaxed_in": "r²SCAN", "starting_structure": "a calculated one from the Materials Project"}, "values": {"mean_charges_e": {"Cr": 0.5, "B": -1.37, "P": -1.52}, "charges_of_unlike_sites_e": {"Cr1": 0.67, "Cr2": 0.43, "Cr3": 0.65, "Cr4": 0.44, "Cr5": 0.43, "Cr6": 0.4, "Cr7": 0.64, "Cr8": 0.45, "Cr9": 0.4, "Cr10": 0.61, "Cr11": 0.42, "Cr12": 0.39}, "mean_basin_volumes_Å3": {"Cr": 11.4, "B": 11.5, "P": 16.3}}, "ground_state": {"method": "r²SCAN", "program": "our DFT code", "energy_above_hull_meV_per_atom": 94, "magnetic_order": "ferrimagnetic", "kind_of_order_is_decided_in_this_method": false}, "notes_on_the_results": {"notes": ["The remaining notes are on the crystal's structure and ground state.", "Against the structure on which the magnetic orders were first compared, the lowest one's relaxation strains the crystal by up to 1.4% and shifts atoms by up to 0.15 Å."]}, "run_times": {"this_property": ["Our DFT code, r²SCAN single point with Bader charges (16 atoms, 486 k-points, spin-polarised): 6.1 min on 16 vCPUs (AMD EPYC)."]}}